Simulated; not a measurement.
{"formula": "PdGa", "space_group": "P2_13", "property": "relaxed structure and ground state", "method": {"name": "AM05", "program": "VASP 6.6.1", "in_general": "The crystal is relaxed with density functional theory in VASP, a plane-wave PAW code, using AM05, a GGA functional, with spin. DFT starts from a learned potential's guess (PET-MAD or PET-OMat) where that lies near the starting structure, and from the starting structure too where the guess goes far. A few collinear magnetic orders are tried wherever a moment survives, and the relaxation keeps the starting symmetry unless such an order lowers it. All this is at 0 K, for perfectly ordered crystals, without zero-point energy, spin–orbit coupling, a Hubbard U or long-range dispersion forces. VASP gives the energies, forces and stresses, and our own optimiser moves the atoms and the cell, with the stress corrected for the finite cutoff."}, "structure": {"cell": {"a": 4.873}, "sites": [["Pd", "4a", 0.3574, 0.3574, 0.3574], ["Ga", "4a", 0.6565, 0.6565, 0.6565]], "relaxed_in": "AM05", "starting_structure": "a measured one from the Crystallography Open Database", "before_relaxation": {"space_group": "P2_13", "cell": {"a": 4.897}, "sites": [["Pd", "4a", 0.3576, 0.3576, 0.3576], ["Ga", "4a", 0.657, 0.657, 0.657]]}}, "values": {"volume_Å3_per_atom": 14.46, "density_g_per_cm3": 10.11, "formation_energy_eV_per_atom": -0.716, "band_gap_eV": 0.0, "magnetic_order": "none"}, "measured": ["Measured at 295 K: a = 4.897 Å (Armbrüster et al., Zeitschrift für Kristallographie - New Crystal Structures 225, 617, 2010; COD 8103055). The relaxed volume is 1.5% smaller. In the measured cell, the relaxed fractional coordinates put every atom within 0.01 Å of its measured place."], "notes_on_the_results": {"notes": ["Relaxed PdGa: space group P2_13, 8 atoms in the primitive cell, 14.46 Å³ per atom, 10.11 g/cm³", "Neighbours: Pd has 7 Ga (1 at 2.52, 3 at 2.56 and 3 at 2.69 Å) and 6 Pd at 2.99 Å. Ga has 7 Pd (1 at 2.52, 3 at 2.56 and 3 at 2.69 Å) and 6 Ga at 3.02 Å.", "Formation energy: −0.716 eV per atom, from fcc Pd (space group Fm-3m) and α-Ga (space group Cmce).", "Magnetism: no moments. No lower state came from starting with parallel spins.", "Band gap (AM05): none, so it is a metal. Its electrons could fill whole bands, but these overlap the next by at least 1.47 eV. The density of states at the Fermi level, averaged over about 0.1 eV, is 0.26 per eV per atom."]}, "run_times": {"this_calculation": ["VASP, AM05 single point, 4 runs (8 atoms): from 18 s (250 k-points, light settings) to 42 s (432 k-points) on 16 vCPUs, summing to 2.2 min.", "The learned potential PET-OMat, finite-difference Hessian to precondition DFT's relaxation (8 atoms): 11 s on 4 vCPUs (AMD EPYC).", "VASP, AM05 relaxation (8 atoms, 250 k-points, 3 steps): 94 s on 16 vCPUs (AMD EPYC).", "VASP, AM05 single point with band energies (8 atoms, 432 k-points, bands at 69 k-points): 79 s on 16 vCPUs (AMD EPYC).", "Together these used 83 vCPU-minutes."]}}